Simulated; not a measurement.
{"formula": "C7H6ClNO5", "space_group": "P-1", "property": "refractive index and optical absorption", "method": {"name": "r²SCAN+rVV10 by independent particles, moved to HSE06's gap, without excitons, local fields, phonons or spin–orbit coupling", "program": "dft", "known_error": "In our tests on three crystals of molecules or rare-gas atoms the refractive index was 6 to 9% too high, partly because their relaxed cells are denser than the measured ones."}, "notes": ["Local fields, which are strong in a molecule or a molecular ion, would lower the index most along its bonds, and can halve the birefringence, though they hardly changed a carbonate's.", "The onsets rest on HSE06's gap, which is too narrow in such crystals, and leave out excitons, which lower a real edge and so take back much of that error, or reverse it. In our two tests, that gap lay 0.3 and 0.4 eV above the measured edge of absorption.", "Coordinates of k are in the reciprocal axes of the conventional cell.", "The remaining notes are on the crystal's structure and ground state.", "In a crystal of molecules, the gap in r²SCAN+rVV10 was typically 35 to 45% narrower than by G₀W₀ in our tests."], "structure": {"cell": {"a": 7.098, "b": 7.848, "c": 8.328, "alpha": 116.76, "beta": 96.64, "gamma": 93.1}, "sites": [["C", "2i", 0.008, 0.0882, 0.3137], ["C", "2i", 0.0805, 0.4091, 0.6574], ["C", "2i", 0.0964, 0.7052, 0.4017], ["C", "2i", 0.1277, 0.8675, 0.5718], ["C", "2i", 0.1811, 0.205, 0.3775], ["C", "2i", 0.2225, 0.3626, 0.5485], ["C", "2i", 0.2559, 0.6593, 0.2928], ["H", "2i", 0.0185, 0.0343, 0.82], ["H", "2i", 0.2619, 0.9587, 0.6146], ["H", "2i", 0.3601, 0.4491, 0.5946], ["H", "2i", 0.3699, 0.3507, 0.9976], ["H", "2i", 0.3995, 0.1416, 0.9437], ["H", "2i", 0.4518, 0.7765, 0.2168], ["O", "2i", 0.2799, 0.0476, 0.0984], ["O", "2i", 0.297, 0.4959, 0.211], ["O", "2i", 0.3476, 0.812, 0.2985], ["O", "2i", 0.3899, 0.2318, 0.8936], ["O", "2i", 0.4918, 0.2363, 0.329], ["N", "2i", 0.328, 0.1606, 0.261], ["Cl", "2i", 0.1344, 0.6078, 0.8683]], "relaxed_in": "r²SCAN+rVV10", "starting_structure": "a measured one from the Crystallography Open Database"}, "values": {"refractive_index_at_long_wavelengths": 1.8, "electronic_permittivity": 3.23, "refractive_index_at_589_nm": 1.86, "refractive_index_at_589_nm_by_polarisation": {"at 31° from b": 1.53, "at 40° from a": 1.96, "at 46° from c": 2.05}, "birefringence_at_long_wavelengths": 0.447, "birefringence_at_589_nm": 0.522, "abbe_number": 14, "onset_of_direct_absorption_at_1_per_μm_eV": 3.3, "onset_above_band_gap_eV": 0.11, "onset_of_direct_absorption_at_10_per_μm_eV": 3.4, "direct_absorption_at_589_nm_per_μm": 0, "efficiency_of_an_ideal_solar_cell_0.5_μm_thick_by_direct_absorption_percent": 1.8}, "ground_state": {"method": "r²SCAN+rVV10", "program": "dft", "energy_above_hull_meV_per_atom": 365, "magnetic_order": "none"}, "notes_on_the_results": {"notes": ["Every transition is moved up by 0.84 eV, which makes the least direct gap 3.28 eV, as in HSE06. The band gap in HSE06 is 3.19 eV, and without phonons nothing is absorbed between the two.", "The transition across r²SCAN+rVV10's least direct gap, at a point near k = (−0.55, 0.37, 0.11), is weak: its Kane energy 2|p|²/m is 0.03 eV, as a mean over polarisations. The first transition at that point whose mean Kane energy is 1 eV or more lies 2.16 eV higher.", "Some polarisation reaches 1 per μm at 3.28 eV, and at 3.96 eV all of them do, a spread of 0.68 eV. The first polarisation lies at 30° from a and the last at 32° from c, 81° apart. In between, the strongest absorption falls back to 0.00 per μm, at 3.70 eV.", "Up to 10 eV, the mean ε₂, smoothed by 0.1 eV, has 5 peaks, of which the lowest in energy and the most prominent are 0.97 at 3.5 eV, 3.4 at 4.2 eV, 3.7 at 5.6 eV and 1.1 at 8.8 eV.", "Sunlight (AM1.5G) offers 1.1 mA/cm² above the band gap of 3.19 eV, of which a film 500 nm thick on a mirror, with no reflection at its front, absorbs 0.7 by direct transitions. With only the radiative loss of a perfect absorber with that gap, a film's efficiency would be 1.8%.", "The remaining notes are on the crystal's structure and ground state.", "Its volume ends 6% smaller than in the measured structure from which it began. The calculation leaves out thermal and zero-point expansion."]}, "run_times": {"this_property": ["HSE06 single point with band energies (40 atoms, 36 k-points, bands at 7 k-points): 27 s on 32 vCPUs (AMD EPYC).", "r²SCAN+rVV10 single point with independent-particle optics (40 atoms, 48 k-points, 175 bands, k·p interpolation between the k-points): 40 s on 16 vCPUs (AMD EPYC).", "r²SCAN+rVV10 single point with independent-particle optics (40 atoms, 48 k-points, 1 k-point for the optics, 53 empty bands): 23 s on 16 vCPUs (AMD EPYC).", "Together these used 31 vCPU-minutes."]}}